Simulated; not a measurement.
{"material": "CuZn(110) on MgTiO₃(10−14) (ilmenite structure)", "family": "metal films on oxides and halides", "design": {"metal": "CuZn(110)", "substrate": "MgTiO3(10-14)"}, "interface": "CuZn(110) on MgTiO₃(10−14) (ilmenite structure)", "metal_structure": "caesium chloride", "model": "A clean film on a clean face, at 0 K. It is strained to a common cell with at least six of its atoms to a layer, and never to a smaller one or a multiple of that, even where the two lattices match, so it usually meets the face at many different sites. The work of adhesion is the work to part them, or twice the metal's surface energy if that is less. The contact angle follows from it by the Young–Dupré equation.", "method": "r²SCAN+rVV10 with PAW at 450 eV, in the DFT code. The learned potential PET-MAD searched for the face's reconstruction and the film's placing, and DFT relaxed the lowest that it found, with the ceramic's lower half held and the film's outer layers rigid. There is no dipole correction. Each material's crystal and surface energy, and an insulator's band edges, were calculated once beforehand, and aren't among this design's timed runs.", "check_against_measurements": {"summary": "The work of adhesion was compared with published wetting, mostly read at second hand (Harding 1970, Ogino 1973, Li 1992, Gladkikh 2015, and others). Nearly all is of liquid drops, whose works were divided by 0.78, the median ratio of the liquids' measured tensions to the calculated surface energies. On 46 pairs, changes were 0.73 J/m² off, against 0.84 for predicting none, but changes of substrate alone were no better than predicting none, and Fe, Co and Ni on silica came out about 1 J/m² too low. So the least change is supported only for a change of metal. A single contact angle, fitted to all pairs, does better, at 0.60. Pairs that reacted in the laboratory were left out, though some are allowed here, such as Ti on MgO. The angle was not scored, and the height and the barrier are unchecked. Three pairs that were found later, on Y₂O₃ and BaTiO₃, were missed by 0.4 to 0.6 J/m², and leave those figures nearly as they are. Only 16 of the listed crystals were compared, so the rest are unchecked, as are films of Sb, Bi and compounds.", "properties": {"work of adhesion": {"bar": "missed, with an error in a change of 0.73 J/m² where at most 0.45 was allowed, and 73% of signs right where 80% were needed", "least_change_taken_as_resolved": "0.8 J/m²"}}, "failed": {"a work of adhesion's change between two substrates": "an error in a change of 0.68 J/m², against a bar of 0.45 and 0.60 for predicting no change"}}, "warnings": ["A barrier below about 1 eV may be no barrier at all, since r²SCAN's Fermi level stops near its own conduction edge, which lies up to 0.8 eV below HSE06's.", "There is no Hubbard U, and no spin unless the metal is a magnet, so electrons that pass to the oxide's cations are poorly described.", "The film is perfectly ordered, and none of its elements is let gather at a face. Its contact angle is only formal."], "work_of_adhesion_J_per_m2": 0.9, "work_to_part_J_per_m2": 0.9, "work_to_part_before_sides_relax_J_per_m2": 1.27, "work_to_part_by_PET_MAD_J_per_m2": 0.63, "given_back_as_sides_relax_J_per_m2": {"film": 0.07, "ceramic": 0.3}, "contact_angle_degrees": 116, "metal_surface_energy_J_per_m2": 1.61, "ceramic_surface_energy_mean_of_both_faces_J_per_m2": 1.35, "first_layer_above_highest_ceramic_atom_angstrom": 1.57, "first_layer_to_nearest_ceramic_atom": {"Cu–O": {"least_angstrom": 2.23, "mean_angstrom": 2.9, "film_atoms": 3, "film_atoms_near_the_least": 1, "near_means_within_angstrom": 0.35}, "Cu–Mg": {"least_angstrom": 3.2, "mean_angstrom": 3.65, "film_atoms": 3, "film_atoms_near_the_least": 2, "near_means_within_angstrom": 0.35}, "Cu–Ti": {"least_angstrom": 2.89, "mean_angstrom": 3.46, "film_atoms": 3, "film_atoms_near_the_least": 1, "near_means_within_angstrom": 0.35}, "Zn–O": {"least_angstrom": 2.07, "mean_angstrom": 2.22, "film_atoms": 3, "film_atoms_near_the_least": 2, "near_means_within_angstrom": 0.35}, "Zn–Mg": {"least_angstrom": 2.88, "mean_angstrom": 3.16, "film_atoms": 3, "film_atoms_near_the_least": 2, "near_means_within_angstrom": 0.35}, "Zn–Ti": {"least_angstrom": 3.4, "mean_angstrom": 3.47, "film_atoms": 3, "film_atoms_near_the_least": 3, "near_means_within_angstrom": 0.35}}, "in_the_top_angstrom_of_a_cell_of_the_bare_face": "3 O and 1 Ti", "area_angstrom2": 37.5, "film_principal_strains": [0.0434, 0.0019], "angle_as_laid_between_film_shortest_in_plane_bond_and_face_shortest_repeat_degrees": 0.0, "k_mesh": [5, 4, 1], "electron_barrier_with_HSE06_edges_eV": 1.0, "ceramic_HSE06_gap_on_its_mesh_eV": 5.34, "barrier_range_over_the_middle_atoms_eV": 0.18, "barrier_definition": "The bulk's HSE06 conduction edge, lined up on the electrostatic potential at the slab's middle atoms, less the slab's r²SCAN+rVV10 Fermi level. The range is the span of those atoms' line-ups. That span is between single sites of a thin, relaxed slab, and isn't the mean's error. In 173 test designs the innermost atoms alone moved the mean by at most about 0.25 eV.", "bulk_HSE06_and_r2SCAN_edges_seconds_on_16_CPUs": 20, "crystals": ["MgTiO₃ is indexed in R-3, with a = 5.043 Å, c = 13.833 Å, as DFT relaxed it. It started from the Crystallography Open Database's entry 9003758, which PET-MAD relaxed first.", "CuZn is indexed in Pm-3m, with a = 2.906 Å, as DFT relaxed it. It started from the Crystallography Open Database's entry 9008814, which PET-MAD relaxed first."], "structure_relaxed_by_PET_MAD": {"cell_angstrom": [[2.833, 4.172, 0.0], [-6.145, 4.172, 0.0], [0.0, 0.0, 29.274]], "elements": ["O", "O", "O", "Mg", "Ti", "Ti", "Mg", "O", "O", "O", "O", "O", "O", "Mg", "Ti", "Ti", "Mg", "O", "O", "O", "O", "O", "O", "Mg", "Ti", "Ti", "Mg", "O", "O", "O", "O", "O", "O", "Mg", "Ti", "Ti", "Mg", "O", "O", "O", "Zn", "Zn", "Zn", "Cu", "Cu", "Cu", "Zn", "Zn", "Zn", "Cu", "Cu", "Cu", "Zn", "Zn", "Zn", "Cu", "Cu", "Cu", "Zn", "Zn", "Zn", "Cu", "Cu", "Cu"], "positions_angstrom": [[-0.934, 2.451, 5.5], [-3.63, 3.218, 6.184], [1.459, 4.124, 6.15], [-5.586, 3.898, 6.618], [-2.428, 1.843, 6.478], [0.164, 3.041, 6.797], [-2.908, 4.89, 7.056], [-0.916, 4.713, 7.119], [-4.874, 5.633, 7.176], [-1.518, 2.239, 8.0], [-2.752, 6.767, 8.139], [0.715, 3.43, 8.873], [-3.309, 4.28, 8.94], [-1.298, 3.95, 9.203], [-4.438, 6.082, 9.178], [-1.737, 7.272, 9.631], [-1.51, 1.04, 9.638], [-5.668, 4.873, 9.895], [-0.72, 5.748, 9.95], [-3.394, 6.539, 10.678], [-1.357, 2.782, 10.856], [-4.029, 3.561, 11.621], [0.918, 4.454, 11.64], [-3.236, 8.292, 11.872], [-3.017, 2.04, 11.913], [-0.338, 3.266, 12.322], [-3.422, 5.368, 12.317], [-1.429, 5.014, 12.625], [0.685, 1.732, 12.685], [-1.975, 2.533, 13.419], [-3.26, 7.12, 13.567], [0.18, 3.713, 14.358], [-3.827, 4.61, 14.386], [-1.837, 4.313, 14.566], [1.218, 2.17, 14.631], [-2.244, 7.525, 15.046], [0.829, 5.474, 15.023], [-0.019, 1.039, 15.405], [-1.18, 6.074, 15.266], [-3.851, 6.837, 16.096], [-0.463, 5.562, 17.581], [2.562, 5.501, 17.551], [-0.401, 9.69, 17.569], [1.045, 7.569, 17.662], [1.011, 3.5, 17.699], [-1.783, 7.721, 17.946], [-0.33, 7.68, 19.804], [2.522, 7.676, 19.727], [-3.498, 7.682, 19.692], [1.129, 5.573, 19.636], [-2.029, 9.761, 19.574], [-1.862, 5.668, 19.655], [-0.351, 5.611, 21.719], [2.642, 5.611, 21.719], [-0.51, 9.783, 21.719], [1.066, 7.697, 21.719], [1.226, 3.525, 21.719], [-1.927, 7.697, 21.719], [-0.43, 7.697, 23.774], [2.562, 7.697, 23.774], [-3.423, 7.697, 23.774], [1.146, 5.611, 23.774], [-2.007, 9.783, 23.774], [-1.847, 5.611, 23.774]]}, "structure_relaxed_by_DFT": {"cell_angstrom": [[2.833, 4.172, 0.0], [-6.145, 4.172, 0.0], [0.0, 0.0, 29.274]], "elements": ["O", "O", "O", "Mg", "Ti", "Ti", "Mg", "O", "O", "O", "O", "O", "O", "Mg", "Ti", "Ti", "Mg", "O", "O", "O", "O", "O", "O", "Mg", "Ti", "Ti", "Mg", "O", "O", "O", "O", "O", "O", "Mg", "Ti", "Ti", "Mg", "O", "O", "O", "Zn", "Zn", "Zn", "Cu", "Cu", "Cu", "Zn", "Zn", "Zn", "Cu", "Cu", "Cu", "Zn", "Zn", "Zn", "Cu", "Cu", "Cu", "Zn", "Zn", "Zn", "Cu", "Cu", "Cu"], "positions_angstrom": [[-0.934, 2.451, 5.5], [-3.63, 3.218, 6.184], [1.459, 4.124, 6.15], [-5.586, 3.898, 6.618], [-2.428, 1.843, 6.478], [0.164, 3.041, 6.797], [-2.908, 4.89, 7.056], [-0.916, 4.713, 7.119], [-4.874, 5.633, 7.176], [-1.518, 2.239, 8.0], [-2.752, 6.767, 8.139], [0.715, 3.43, 8.873], [-3.309, 4.28, 8.94], [-1.298, 3.95, 9.203], [-4.438, 6.082, 9.178], [-1.737, 7.272, 9.631], [-1.51, 1.04, 9.638], [-5.668, 4.873, 9.895], [-0.72, 5.748, 9.95], [-3.394, 6.539, 10.678], [-1.357, 2.782, 10.856], [-4.027, 3.567, 11.592], [0.922, 4.454, 11.617], [-3.234, 8.285, 11.899], [-3.007, 2.042, 11.918], [-0.322, 3.263, 12.333], [-3.411, 5.361, 12.335], [-1.42, 5.024, 12.622], [0.689, 1.729, 12.656], [-1.965, 2.535, 13.405], [-3.253, 7.123, 13.574], [0.198, 3.709, 14.32], [-3.813, 4.603, 14.333], [-1.824, 4.32, 14.586], [1.255, 2.17, 14.623], [-2.206, 7.534, 15.065], [0.854, 5.461, 14.991], [0.006, 1.035, 15.416], [-1.137, 6.078, 15.254], [-3.847, 6.801, 16.085], [-0.481, 5.571, 17.54], [2.546, 5.483, 17.524], [-0.418, 9.705, 17.607], [1.049, 7.579, 17.648], [0.98, 3.5, 17.665], [-1.796, 7.72, 17.924], [-0.327, 7.74, 19.774], [2.514, 7.698, 19.703], [-3.527, 7.686, 19.648], [1.108, 5.609, 19.606], [-2.074, 9.767, 19.556], [-1.837, 5.724, 19.656], [-0.359, 5.609, 21.677], [2.634, 5.609, 21.677], [-0.519, 9.781, 21.677], [1.057, 7.695, 21.677], [1.217, 3.523, 21.677], [-1.935, 7.695, 21.677], [-0.439, 7.695, 23.732], [2.554, 7.695, 23.732], [-3.432, 7.695, 23.732], [1.137, 5.609, 23.732], [-2.015, 9.781, 23.732], [-1.856, 5.609, 23.732]]}, "run_times": ["search of a film's placings with PET-MAD (64 atoms): 51 s on 16 vCPUs (AMD EPYC).", "r²SCAN+rVV10 relaxation of a slab, 5 runs (24 to 64 atoms): 36 to 134 s each on 16 vCPUs (AMD EPYC, Intel Xeon).", "r²SCAN+rVV10 levels of a slab (64 atoms): 61 s on 16 vCPUs (AMD EPYC)."]}